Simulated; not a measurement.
{"formula": "MnTaTe4", "space_group": "P-3m1", "property": "Bader charges", "method": {"name": "r²SCAN+rVV10, with Bader's analysis of the density", "program": "our DFT code", "known_error": "In our tests on over 100 crystals, our DFT code's and VASP's mean charges of an element differed by 0.01 e in the median, and by about 0.3 e at most, in perchlorates, where our DFT code's match a calculation with all the electrons."}, "notes": ["Sites are numbered by element in the order of the structure's list, and are given only where an element's atoms differ by 0.05 e or more.", "A Bader charge is not an oxidation state: in a salt it's usually smaller, and in an alloy it also counts how the atoms share the space.", "Our own script averages the atoms' charges, and gives any maximum of the density on a bond between two like atoms of a non-metal or metalloid to those atoms.", "Electrons between the atoms, as in an electride, count as an atom's unless the density has a maximum there.", "The values leave out spin–orbit coupling.", "The remaining notes are on the crystal's structure and ground state.", "r²SCAN+rVV10 can give a metal moments that are too large, or that the real one lacks, and can choose the wrong order."], "caution": "The crystal's structure or ground state is in some doubt; see the notes after the results.", "values": {"mean_charges_e": {"Mn": 0.85, "Ta": 1.33, "Te": -0.55}, "charges_of_unlike_sites_e": {"Te1": -0.44, "Te2": -0.65}, "mean_basin_volumes_Å3": {"Mn": 11.9, "Ta": 15.9, "Te": 34.0}}, "structure": {"cell": {"a": 3.751, "c": 13.455}, "sites": [["Mn", "1a", 0, 0, 0], ["Ta", "1b", 0, 0, 0.5], ["Te", "2d", "1/3", "2/3", 0.1187], ["Te", "2d", "1/3", "2/3", 0.6319]], "relaxed_in": "r²SCAN+rVV10", "starting_structure": "a calculated one, made by putting other elements into a structure from the Materials Project or the Crystallography Open Database and relaxing it with the learned potential PET-OMat"}, "ground_state": {"method": "r²SCAN+rVV10", "program": "our DFT code", "energy_above_hull_meV_per_atom": 36, "magnetic_order": "ferromagnetic", "kind_of_order_is_decided_in_this_method": false}, "notes_on_the_results": {"notes": ["The remaining notes are on the crystal's structure and ground state.", "The magnetic order is undecided, since the lowest states are too close to rank with confidence."]}, "run_times": {"this_property": ["Our DFT code, r²SCAN+rVV10 single point with Bader charges (6 atoms, 676 k-points, spin-polarised): 22 s on 16 vCPUs (AMD EPYC)."]}}